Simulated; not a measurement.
{"formula": "AgHg2InSe4", "space_group": "I-42m", "property": "surface energy and work function", "of": {"face": "(1 0 1)", "termination": "half a plane of Ag, with Se at 0.71 Å beneath it as cut"}, "method": {"name": "r²SCAN+rVV10 on a slab", "program": "dft"}, "notes": ["The cut leaves half of one plane on each side, and a face that ends in a whole plane can have very different values.", "The cut breaks 4.8 Ag–Se (2.63 Å) and 4.8 Hg–Se (2.67 Å) bonds per nm², for the two new faces together.", "The slab is bare and stoichiometric. A learned potential (PET-OMat) chose its cut and starting positions, from which r²SCAN+rVV10 relaxed it.", "The values leave out spin–orbit coupling.", "The remaining notes are on the crystal's structure and ground state.", "r²SCAN+rVV10 puts Cu's and Ag's filled d levels too high, so such a compound's gap is typically 0.6 to 1.1 eV too narrow, and can close."], "caution": "Some of these results are doubtful; see the notes after them.", "structure": {"cell": {"a": 6.132, "c": 12.042}, "sites": [["Ag", "2a", 0, 0, 0], ["Hg", "4d", 0, 0.5, 0.25], ["In", "2b", 0, 0, 0.5], ["Se", "8i", 0.2482, 0.2482, 0.3787]], "relaxed_in": "r²SCAN+rVV10", "starting_structure": "a calculated one from the Alexandria database", "slab": {"atoms": 48, "thickness_A": 16.4, "surface_cell": {"a": 6.13, "b": 13.51, "gamma": 90.0}}}, "values": {"surface_energy_J_per_m2": null, "work_function_eV": null}, "ground_state": {"method": "r²SCAN+rVV10", "program": "dft", "energy_above_hull_meV_per_atom": 13, "magnetic_order": "none"}, "notes_on_the_results": {"notes": ["More than 3.5 Å below the face, neighbouring atoms move 1.0 Å against each other as the slab relaxes, so it may no longer be a piece of this crystal. So its figures are unreliable, and none is given as a value."], "on_the_method": {"known_error": "None applies, since it gives no value."}}, "run_times": {"this_property": ["The learned potential PET-OMat, first guess at the structure, which DFT may not use (8 atoms): 8 s on 4 vCPUs (Intel Xeon).", "The learned potential PET-OMat, screening and relaxations of candidate slabs, 3 runs (at most 112 atoms): from 30 s (1 face) to 5.0 min (13 faces) on 16 vCPUs, summing to 7.0 min.", "r²SCAN+rVV10 relaxation in a fixed cell, 4 runs (cell with vacuum): from 40 s (24 atoms, 36 k-points, 5 steps) to 3.5 min (48 atoms, 18 k-points, 9 steps) on 16 vCPUs (AMD EPYC), summing to 6.5 min.", "r²SCAN+rVV10 single point, 7 runs: from 34 s (8 atoms, 891 k-points) to 1.8 min (48 atoms, 36 k-points, cell with vacuum) on 16 vCPUs, summing to 7.0 min.", "r²SCAN+rVV10 single point with band energies, 3 runs (24 atoms, cell with vacuum): from 54 s (64 k-points, bands at 13 k-points) to 2.1 min (64 k-points, bands at 20 k-points) on 16 vCPUs (AMD EPYC), summing to 4.1 min.", "Together these used 6.6 vCPU-hours.", "These runs were for 4 cuts of its faces together."]}}